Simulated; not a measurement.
{"formula": "Na3HfV2Se6", "space_group": "C2/m", "property": "orbital make-up of the electronic states", "method": {"name": "r²SCAN, with Löwdin's projections of the states", "program": "our DFT code", "known_error": "In our tests on 61 crystals, our DFT code and VASP agreed within 0.05 eV on a centre and 1 point on a share nine times in ten, but another choice of orbitals often changes a share by 10 to 60% of itself, and typically moves a centre by 0.1 eV, or by 0.3 for an early metal's d and 0.7 for a metal's p."}, "notes": ["Our DFT code projects the states on free atoms' orbitals, made orthogonal by Löwdin's method, and our own script averages over energy, so counts and shares are approximate.", "A shell's centre is the mean energy of the middle 80% of its filled states, over all its element's atoms, and its marks are the means around their 10% and 90% points. Its count includes its share of the bonds, so a formally empty shell has one too.", "Energies are from the valence-band top, and states are counted down to −17 eV. A shell may have gaps between its marks, so its centre is a mean and needn't be a level. Weight in a distant band can pull a mark far out, and the centre too.", "The shares of the highest filled and the lowest empty state are means over any states that are degenerate with them. Those within 0.3 eV can differ, since a flatter band nearby can outweigh that state.", "The rest of the states lies in shells that aren't named, such as most elements' outer s, or in no orbital, as between the atoms. Most metals' empty p shells aren't projected on, so their neighbours' counts and shares take in part of that weight.", "These states are calculated without spin–orbit coupling, which would split Hf 5d and Se 4p.", "The remaining notes are on the crystal's structure and ground state.", "r²SCAN can choose the wrong magnetic order, or give one to a crystal that really has none."], "caution": "The crystal's structure or ground state is in some doubt; see the notes after the results.", "values": {"filled_shells": {"Hf 5d": {"electrons_per_atom": 2.6, "centre_eV": null, "lower_mark_eV": null, "upper_mark_eV": -1.9}, "V 3d": {"electrons_per_atom": 3.7, "centre_eV": -1.3, "lower_mark_eV": -3.8, "upper_mark_eV": -0.2}, "Se 4p": {"electrons_per_atom": 4.9, "centre_eV": -2.92, "lower_mark_eV": -4.5, "upper_mark_eV": -1.4}}, "shares_within_0.3_eV_of_the_valence_band_top_percent": {"V 3d": 76, "Se 4p": 20, "Hf 5d": 2, "the rest": 3}, "shares_within_0.3_eV_of_the_conduction_band_bottom_percent": {"V 3d": 84, "Se 4p": 13, "Hf 5d": 1, "the rest": 2}, "shares_of_the_highest_filled_state_percent": {"V 3d": 75, "Se 4p": 22, "Hf 5d": 2, "the rest": 2}, "shares_of_the_lowest_empty_state_percent": {"V 3d": 83, "Se 4p": 14, "Hf 5d": 1, "the rest": 2}}, "structure": {"cell": {"a": 6.545, "b": 11.495, "c": 7.257, "beta": 107.71}, "sites": [["Na", "2a", 0, 0, 0], ["Na", "4g", 0, 0.3361, 0], ["Hf", "2d", 0, 0.5, 0.5], ["V", "4h", 0, 0.1721, 0.5], ["Se", "4i", 0.2311, 0, 0.7106], ["Se", "8j", 0.2422, 0.3323, 0.7167]], "relaxed_in": "r²SCAN", "starting_structure": "a calculated one from the Alexandria database"}, "ground_state": {"method": "r²SCAN", "program": "our DFT code", "energy_above_hull_meV_per_atom": 0, "magnetic_order": "antiferromagnetic", "kind_of_order_is_decided_in_this_method": false}, "notes_on_the_results": {"notes": ["Part of Hf 5d lies far down, among the s bands, which pull its lower mark down to −11.1 eV, and can pull its centre too, which comes out at −3.97 eV, so neither is given as a value.", "The remaining notes are on the crystal's structure and ground state.", "In its magnetic order, a distortion strains the crystal by up to 0.9% and shifts atoms by up to 0.10 Å, which is averaged out in the structure that is given.", "Without a U, the gap in r²SCAN of a compound with moments on an open d shell can be several times too narrow."]}, "run_times": {"this_property": ["Our DFT code, r²SCAN single point with density of states (24 atoms, 75 k-points, 360-point k-mesh for the density of states, spin-polarised): 12 min on 16 vCPUs (AMD EPYC)."]}}